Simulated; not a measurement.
{"formula": "GaTaF6", "space_group": "Fm-3m", "property": "surface energy and band edges", "of": {"face": "(1 0 0)", "termination": "F, with GaTaF4 at 1.91 Å beneath it as cut"}, "method": {"name": "r²SCAN on a slab, with HSE06 for the band edges that are marked so", "program": "dft", "known_error": "In our tests on ten faces, ionisation energies were on average 0.4 eV off in HSE06 and 0.8 in r²SCAN, and up to 1.1 and 1.7 too low (MgO), and seven faces' affinities 0.3 and 0.4 eV off on average, and up to 0.9 and 1.2; the surface energy is untested."}, "notes": ["The band edges are the crystal's own, and leave out the face's states in the gap.", "The cut breaks 4.9 Ga–F (2.62 Å) bonds per nm², for the two new faces together.", "The slab is bare and stoichiometric. A learned potential (PET-OMat) chose its cut and starting positions, from which r²SCAN relaxed it, with its middle held. A reconstruction may have been missed.", "The remaining notes are on the crystal's structure and ground state.", "The gap of a halide in r²SCAN is typically 25 to 35% too narrow, by our tests.", "With spin–orbit coupling a gap in r²SCAN is usually too narrow, so it needn't be nearer the real one than the gap without."], "caution": "Some of these results are doubtful; see the notes after them.", "structure": {"cell": {"a": 9.056}, "sites": [["Ga", "4a", 0, 0, 0], ["Ta", "4b", 0.5, 0.5, 0.5], ["F", "24e", 0.2894, 0, 0]], "relaxed_in": "r²SCAN", "starting_structure": "a calculated one, made by putting other elements into a structure from the Materials Project or the Crystallography Open Database and relaxing it with the learned potential PET-OMat", "slab": {"atoms": 40, "thickness_A": 22.6, "surface_cell": {"a": 6.4, "b": 6.4, "gamma": 90.0}}}, "values": {"surface_energy_J_per_m2": 0.029, "ionisation_energy_eV": 7.83, "electron_affinity_eV": 3.3, "ionisation_energy_hse06_eV": 8.21, "electron_affinity_hse06_eV": 2.87, "gap_at_face_eV": 4.11, "filled_surface_states_above_valence_top_eV": 0.43, "tensile_surface_stress_averaged_over_directions_N_per_m": 0.0, "outer_atoms_move_out_from_slab_middle_A": {"F": -0.36}}, "ground_state": {"method": "r²SCAN", "program": "dft", "energy_above_hull_meV_per_atom": 50, "magnetic_order": "none"}, "notes_on_the_results": {"notes": ["The face is weakly bound and r²SCAN lacks long-range dispersion forces, so its surface energy may be too low.", "The values leave out spin–orbit coupling, which takes the crystal's gap from 4.53 to 4.41 eV, and can move both band edges."]}, "run_times": {"this_property": ["The learned potential PET-OMat, first guess at the structure, which DFT may not use (8 atoms): 10 s on 4 vCPUs (AMD EPYC).", "The learned potential PET-OMat, screening and relaxations of candidate slabs, 3 runs (at most 128 atoms): from 90 s (1 face) to 8.2 min (8 faces) on 16 vCPUs (AMD EPYC), summing to 12 min.", "r²SCAN relaxation in a fixed cell, 5 runs (cell with vacuum): from 12 s (24 atoms, 9 k-points, 5 steps) to 99 s (48 atoms, 6 k-points, 21 steps) on 16 vCPUs, summing to 2.8 min.", "r²SCAN single point, 8 runs: from 8 s (8 atoms, 96 k-points) to 77 s (40 atoms, 16 k-points, cell with vacuum) on 4 vCPUs (Intel Xeon), summing to 5.0 min.", "r²SCAN single point, 2 runs (48 atoms, cell with vacuum): 17 s (8 k-points) and 17 s (12 k-points) on 16 vCPUs.", "r²SCAN single point with band energies, 2 runs (cell with vacuum): 34 s (40 atoms, 16 k-points, bands at 10 k-points) and 44 s (48 atoms, 12 k-points, bands at 14 k-points) on 16 vCPUs (Intel Xeon).", "r²SCAN single point with band energies, 2 runs (8 atoms, bands at 1 k-point): 6 s (3×3×3 k-mesh) and 6 s (4×4×4 k-mesh) on 4 vCPUs (Intel Xeon).", "HSE06 single point with band energies (8 atoms, 3×3×3 k-mesh, bands at 1 k-point): 8 s on 16 vCPUs (AMD EPYC).", "HSE06 single point, 2 runs (4 k-points, cell with vacuum): 15 s (24 atoms) and 37 s (32 atoms) on 16 vCPUs (Intel Xeon).", "Together these used 5.0 vCPU-hours.", "These runs were for 3 cuts of its faces together."]}}